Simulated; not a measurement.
{"formula": "YWN3", "space_group": "C2/c", "property": "surface energy and band edges", "of": {"face": "(1 1 -1)", "termination": "Y, with N at 0.12 Å beneath it as cut"}, "method": {"name": "r²SCAN on a slab", "program": "dft"}, "notes": ["The cut breaks 10.1 Y–N (2.33 to 2.46 Å) and 3.4 W–N (1.88 Å) bonds per nm², for the two new faces together.", "The slab is bare and stoichiometric. A learned potential (PET-OMat) chose its cut and starting positions, from which r²SCAN relaxed it.", "The values leave out spin–orbit coupling.", "The remaining notes are on the crystal's structure and ground state.", "The gap in r²SCAN is typically 20 to 30% too narrow, by our tests."], "caution": "Some of these results are doubtful; see the notes after them.", "values": {"surface_energy_J_per_m2": null, "ionisation_energy_eV": null, "electron_affinity_eV": null}, "structure": {"cell": {"a": 10.997, "b": 9.484, "c": 6.237, "beta": 111.24}, "sites": [["Y", "4e", 0, 0.0893, 0.25], ["Y", "4e", 0, 0.7059, 0.25], ["W", "8f", 0.2091, 0.4093, 0.2321], ["N", "8f", 0.1112, 0.1097, 0.6535], ["N", "8f", 0.133, 0.2417, 0.154], ["N", "8f", 0.143, 0.5011, 0.4436]], "relaxed_in": "r²SCAN", "starting_structure": "a calculated one from the Materials Project", "slab": {"atoms": 40, "thickness_A": 10.3, "surface_cell": {"a": 7.26, "b": 8.17, "gamma": 94.5}}}, "ground_state": {"method": "r²SCAN", "program": "dft", "energy_above_hull_meV_per_atom": 14, "magnetic_order": "none"}, "notes_on_the_results": {"notes": ["More than 3.5 Å below the face, neighbouring atoms move 0.7 Å against each other as the slab relaxes, so it may no longer be a piece of this crystal. So its figures are unreliable, and none is given as a value.", "The remaining notes are on the crystal's structure and ground state.", "The crystal lies 14 meV per atom above another structure of this formula, one from our own calculations in space group Pnma."], "on_the_method": {"known_error": "None applies, since it gives no value."}}, "run_times": {"this_property": ["The learned potential PET-OMat, first guess at the structure, which DFT may not use (20 atoms): 9 s on 4 vCPUs (Intel Xeon).", "The learned potential PET-OMat, screening and relaxations of candidate slabs, 3 runs (at most 128 atoms): from 3.5 min (1 face) to 19 min (15 faces) on 16 vCPUs (AMD EPYC), summing to 27 min.", "r²SCAN relaxation in a fixed cell, 2 runs (40 atoms, 9 k-points, cell with vacuum): 44 s (6 steps) and 71 s (7 steps) on 4 vCPUs (Intel Xeon 6975P-C).", "r²SCAN relaxation in a fixed cell, 6 runs (cell with vacuum): from 18 s (40 atoms, 6 k-points, 7 steps) to 47 s (60 atoms, 9 k-points, 8 steps) on 16 vCPUs, summing to 3.3 min.", "r²SCAN single point, 7 runs: from 10 s (20 atoms, 45 k-points) to 43 s (40 atoms, 12 k-points, cell with vacuum) on 4 vCPUs, summing to 2.8 min.", "r²SCAN single point, 8 runs: from 9 s (20 atoms, 112 k-points) to 30 s (60 atoms, 16 k-points, cell with vacuum) on 16 vCPUs, summing to 2.3 min.", "r²SCAN single point with band energies, 3 runs (60 atoms, bands at 20 k-points, cell with vacuum): from 33 s (9 k-points) to 41 s (16 k-points) on 16 vCPUs, summing to 1.9 min.", "r²SCAN single point with band energies, 2 runs (20 atoms, bands at 1 k-point): 7 s (30 k-points) and 9 s (36 k-points) on 4 vCPUs (AMD EPYC).", "HSE06 single point with band energies (20 atoms, 36 k-points, bands at 7 k-points): 39 s on 16 vCPUs (AMD EPYC).", "HSE06 single point, 3 runs (40 atoms, cell with vacuum): from 5.5 min (6 k-points) to 7.7 min (4 k-points) on 16 vCPUs (AMD EPYC), summing to 20 min.", "Together these used 15 vCPU-hours.", "These runs were for 5 cuts of its faces together."]}}